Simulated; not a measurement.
{"fragment": "Al(N(CH3)2)2I", "formula": "AlC4H12N2I", "face": "γ-TiAl(110)", "about": "Part of a network of reactions for the thermal atomic layer deposition of TiAl on itself. The slab was cut from the crystal at rev-vdW-DF2's lattice (a = 2.808, c = 4.064 Å), and is 8.4 Å thick, with its lowest 57% of atoms held and Al outermost. Its indices are those of the usual four-atom cell, whose a is √2 times that one. In rev-vdW-DF2 it had the lowest surface energy, by only 1 to 3%, of 8 endings of 5 low-index faces that aren't polar, each in its smallest cell, at chemical potentials midway between those of the film's equilibria with its two neighbouring solids. In rev-vdW-DF2's tests of this slab with Cl, CO and an adatom, a finer k-mesh than the energies' moved an energy of adsorption by up to 0.02 eV (1.3%), a wider cell (where the site was the same) by 0.02 eV (1.4%), and more held layers by 0.09 eV (6.0%), where the percentages are of those energies' mean size. The film is taken to be this form of the crystal, though it may grow in another, or be amorphous. The clean slab has no moment in rev-vdW-DF2, but r²SCAN+rVV10 has a magnetic state that is 5 meV an atom lower, which isn't used.", "method": "Plane-wave PAW DFT. rev-vdW-DF2 made the structures and vibrations, from starts that learned potentials proposed, and r²SCAN+rVV10, optB88-vdW and RPBE are single points on those structures. optB88-vdW is close kin to rev-vdW-DF2, so their agreement shows little, and RPBE has no dispersion, so it binds large fragments too weakly. A star marks what is adsorbed. Each fragment is alone in its cell on a clean face, where a film that grows is crowded and rough. Energies are electronic, with no zero-point energy unless they say so. The slab is Al48Ti36, with its lowest 48 atoms held, in a cell of 1.37 nm² by 25 Å, with a dipole correction. Its k-mesh is 2×2 shifted for structures and 3×3 for energies, which are extrapolated from a Gaussian smearing of 0.2 eV. Each energy had a search for lower electronic states. rev-vdW-DF2's also tested for a magnet, and the other methods have spin only where it found one. Free molecules and solids were relaxed in rev-vdW-DF2 too, in cells and meshes of their own, and each method has one cutoff for them and the slab. Atoms count as bonded within 1.22 times the sum of their covalent radii plus 0.1 Å, and hollows of different stacking aren't told apart. Wavenumbers are with the slab held still, so by the reduced mass the stretch of a bond to one of its atoms is too low, by up to about half where that atom is much the lighter.", "search": "The learned potential PET-MAD relaxed 112 starts, which were made by docking it at random sites. It then tried 96 changes to the lowest. Another learned potential relaxed 144 more starts. DFT relaxed 4 of the proposed structures.", "known_errors": ["Against 9 binding energies of H, O and small molecules on Ru, Rh and Ir, derived from measurements, the mean absolute error was 0.33 eV (29% of the mean size) in rev-vdW-DF2, 0.49 (43%) in r²SCAN+rVV10, 0.33 (29%) in optB88-vdW and 0.29 (25%) in RPBE. In rev-vdW-DF2, all of them were too strong. RPBE's error is mostly that of NH₃ and two alkanes, which it binds too weakly or not at all. In rev-vdW-DF2, 7 differences between them of over 0.2 eV (0.61 on average) were 25% off, and 100% had the right sign. So rev-vdW-DF2 missed our pass mark (0.2 eV and 25%, with differences under 50% off and 85% right in sign). Trends between faces are barely tested. No measured case had a halogen, a precursor or a large ligand, or was on Mo or a compound.", "In all 26 whole reactions that were checked against tabulated enthalpies (of metal halides, carbonyls and RuO₄), all four methods put the way from the gaseous precursor to the film too far uphill, by a mean 1.6 to 1.9 eV a molecule (47% to 57% of the mean size). Their spread doesn't show this error, and how it's shared among the steps is unknown.", "A random 75 early fragments were searched again, about three times as hard and from another seed. In rev-vdW-DF2 that found a state over 0.1 eV lower (3% of a mean formation energy) in 6 of them, by at most 0.8 eV. The larger ones among them had had about 50 to 65 starts on PET-MAD, where later ones have 112."], "first_starts_that_became_something_else_on_PET-MAD": {"Al(N(CH3)2)2* + I*": 17, "Al(N(CH3)2)I* + N(CH3)2*": 1}, "adsorption_energy_eV": {"reaction": "Al(N(CH3)2)2I(g) → Al(N(CH3)2)2I*", "rev-vdW-DF2": -2.92, "r²SCAN+rVV10": -3.1, "optB88-vdW": -2.95, "RPBE": -1.4, "range": "1.70 eV, 66% of their mean size (0.18 eV without RPBE)", "signs": "agree"}, "formation_energy_eV": {"reaction": "Al(solid) + 4 CH4(g) + 2 NH3(g) + HI(g) → Al(N(CH3)2)2I* + 5.5 H2(g)", "rev-vdW-DF2": -0.62, "r²SCAN+rVV10": -0.36, "optB88-vdW": -0.96, "RPBE": 1.9, "range": "2.86 eV, 298% of their mean size (0.60 eV without RPBE)", "signs": "differ, but only by RPBE's"}, "desorption": {"about": "Whole, by detailed balance with an ideal gas, assuming that every collision sticks with no barrier, on 15 sites a nm². It may react sooner. The adsorbate's atoms vibrate harmonically on a rigid slab, with imaginary modes and those under 50 cm⁻¹ raised to that, which understates the entropy of what is loosely bound.", "°C": [200, 300, 400], "rev-vdW-DF2_zero_point_change_on_adsorbing_eV": 0.05, "free_energy_of_adsorption_at_10_Pa_eV": {"rev-vdW-DF2": [-1.29, -0.97, -0.64], "r²SCAN+rVV10": [-1.48, -1.15, -0.82], "optB88-vdW": [-1.32, -1.0, -0.67], "RPBE": [0.23, 0.55, 0.88]}, "log10_rate_constant_per_s": {"rev-vdW-DF2": [-10.1, -4.8, -1.2], "r²SCAN+rVV10": [-12.0, -6.4, -2.5], "optB88-vdW": [-10.4, -5.1, -1.4], "RPBE": [6.1, 8.5, 10.2], "range": [18.1, 14.9, 12.7], "range_without_RPBE": [1.9, 1.6, 1.3]}}, "in_rev-vdW-DF2": {"bonded": "Al to 4 Al and 1 Ti; N to 1 Al (×2)", "bonds_to_the_slab_Å": {"Al1–Al(s)": [2.77, 2.77, 3.12, 3.12], "Al1–Ti(s)": [2.84], "N6–Al(s)": [2.02], "N15–Al(s)": [2.02]}, "own_bonds_Å": {"Al1–N6": 2.02, "C2–N6": 1.48, "N6–C7": 1.48, "Al1–N15": 2.02, "C11–N15": 1.48, "N15–C16": 1.48, "Al1–I20": 2.65}, "bader_charge_e": -1.1, "bader_charges_e": {"Al1": 1.45, "C2": 0.3, "N6": -1.5, "C7": 0.29, "C11": 0.29, "N15": -1.5, "C16": 0.3, "I20": -0.72}, "work_function_eV": {"clean": 4.29, "with_it": 4.07}, "d_band_centre_of_the_bonded_atoms_when_clean_eV": 1.13, "largest_move_of_a_slab_atom_Å": 0.22, "wavenumbers_cm-1": "32 35 67 72 115 128 169 176 191 200 217 234 249 264 266 287 302 330 358 377 427 458 495 499 877 883 1012 1016 1071 1076 1083 1088 1133 1136 1194 1198 1378 1383 1406 1410 1413 1414 1427 1428 1431 1444 1457 1464 2895 2897 2898 2901 2947 2953 2964 2965 2988 2989 3000 3016", "poses_and_their_eV_above_it_on_the_structures_mesh": [["Al to 4 Al and 1 Ti; N to 1 Al (×2)", 0.0], ["Al to 3 Al and 1 Ti; N to 1 Al (×2); I to 1 Al", 0.2], ["Al to 2 Al and 1 Ti; N to 1 Al (×2)", 0.24]], "structure_Å": "Al1 0.00 0.00 1.61; C2 1.62 -2.23 2.90; H3 0.97 -2.95 2.38; H4 2.62 -2.69 2.98; H5 1.23 -2.08 3.93; N6 1.69 -0.95 2.17; C7 2.71 -0.13 2.86; H8 3.69 -0.65 2.84; H9 2.42 0.06 3.91; H10 2.84 0.84 2.37; C11 -2.71 -0.11 2.86; H12 -2.42 0.07 3.90; H13 -2.83 0.86 2.36; H14 -3.69 -0.62 2.83; N15 -1.70 -0.95 2.17; C16 -1.63 -2.22 2.91; H17 -1.24 -2.07 3.93; H18 -2.64 -2.67 2.99; H19 -0.99 -2.95 2.39; I20 0.01 2.11 3.21; Ti(s) 0.00 0.26 -1.22; Al(s) 2.09 -1.15 0.20; Al(s) -2.09 -1.15 0.20; Al(s) 2.01 1.71 -0.04; Al(s) -2.01 1.72 -0.04"}, "run_times": ["a search for a fragment's poses with the learned potential PET-MAD (104 atoms): 1,008 s on 16 vCPUs (Intel Xeon).", "relaxations with a learned potential, and not DFT (104 atoms): 34 s on one shared H100.", "rev-vdW-DF2 relaxation of a slab, 5 runs (84 to 104 atoms): 24 to 156 s each on 16 vCPUs (AMD EPYC, Intel Xeon).", "rev-vdW-DF2 single point on a slab, with a search for lower electronic states, 3 runs (84 to 104 atoms): 22 to 350 s each on 16 vCPUs (AMD EPYC).", "r²SCAN+rVV10 single point on a slab, with a search for lower electronic states, 2 runs (84 to 104 atoms): 85 to 171 s each on 16 vCPUs (AMD EPYC).", "optB88-vdW single point on a slab, with a search for lower electronic states, 2 runs (84 to 104 atoms): 35 to 74 s each on 16 vCPUs (AMD EPYC, Intel Xeon).", "RPBE single point on a slab, with a search for lower electronic states, 2 runs (84 to 104 atoms): 26 to 131 s each on 16 vCPUs (AMD EPYC, Intel Xeon).", "rev-vdW-DF2 force constants of an adsorbate by finite differences in the DFT code, 4 runs (104 atoms): 658 to 1,238 s each on 16 vCPUs (Intel Xeon)."]}